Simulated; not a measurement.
{"formula": "CaScMo2O8", "space_group": "I-4", "property": "effective masses", "method": {"name": "r²SCAN+U without spin–orbit coupling or phonons, as the bare bands' conductivity masses, averaged over each edge's carriers at 300 K", "program": "The DFT code and BoltzTraP2 26.3.1"}, "notes": ["A carrier's mass is the harmonic mean over directions.", "The distance to the next band is the least at one k-point, among the states within 0.1 eV of the edge.", "The masses are averaged over magnetic domains.", "The moments are held in their order, which a real crystal may have lost at 300 K. Another order, even of nearly the same energy, can halve or double a heavy mass.", "Values are capped at 50 mₑ. A heavier mass is only rough, and the interpolation's noise can make it far too light.", "These masses can depend strongly on the U, and with the same U two codes differed by a quarter in one of our tests. Real carriers in such a crystal may hop as small polarons, which are left out.", "The remaining notes are on the crystal's structure and ground state.", "The gap in r²SCAN+U may be too narrow, but a U on Mo or W can also open a gap in a crystal that is really a metal.", "r²SCAN+U can choose the wrong magnetic order, or give one to a crystal that really has none.", "A U can give moments to a compound with one d electron that really has none, as it does the metal SrVO₃, and VO₂, whose ions really pair."], "caution": "Some of these results are doubtful; see the notes after them.", "structure": {"cell": {"a": 5.067, "c": 11.047}, "sites": [["Ca", "2a", 0, 0, 0], ["Sc", "2c", 0, 0.5, 0.25], ["Mo", "2b", 0, 0, 0.5], ["Mo", "2d", 0, 0.5, 0.75], ["O", "8g", 0.1648, 0.2445, 0.4123], ["O", "8g", 0.1895, 0.761, 0.8288]], "relaxed_in": "r²SCAN+U (U = 2.7 eV on Mo)", "starting_structure": "a calculated one from the Alexandria database"}, "values": {"electron_mass_mₑ": 4.3, "electron_masses_by_direction_mₑ": {"in the ab plane": 3.0, "along c": 36}, "electron_density_of_states_mass_mₑ": 7.4, "effective_density_of_conduction_states_at_300_K_per_cm3": 5e+20, "distance_to_the_next_conduction_band_of_its_spin_eV": 0.03, "hole_mass_mₑ": "over 50", "hole_masses_by_direction_mₑ": {"in the ab plane": "over 50", "along c": 27}, "hole_density_of_states_mass_mₑ": 22, "effective_density_of_valence_states_at_300_K_per_cm3": 2.7e+21, "distance_to_the_next_valence_band_of_its_spin_eV": 1.96}, "ground_state": {"method": "r²SCAN+U", "program": "dft", "energy_above_hull_meV_per_atom": 64, "magnetic_order": "antiferromagnetic"}, "notes_on_the_results": {"notes": ["Holes: 93 mₑ in the ab plane and 26.8 along c, with a harmonic mean of 51. Their density-of-states mass, with all bands and valleys, is 22.4 mₑ. At the edge's own wavevector, the next band of its spin lies 2.20 eV lower. Among the states within 0.1 eV of the edge, that vertical distance falls to about 1.96 eV.", "The magnetic cell is twice as large as the crystal's primitive cell. That folds the bands, so the next band can be the same one, brought from another wavevector."], "on_the_method": {"known_error": "We have no test on magnets or on bands as narrow as its electrons' and holes', whose masses depend strongly on the functional and the U, and whose real carriers often hop as small polarons."}}, "run_times": {"this_property": ["r²SCAN+U single point with band energies, 5 runs (24 atoms, 128 k-points, spin-polarised): from 45 s (bands at 7 k-points) to 2.9 min (bands at 320 k-points) on 16 vCPUs (AMD EPYC), summing to 9.9 min.", "BoltzTraP2, band interpolation and Boltzmann transport (24 atoms, 12 bands, 361 irreducible k-points): 15 s on 4 vCPUs (AMD EPYC).", "Together these used 2.7 vCPU-hours."]}}